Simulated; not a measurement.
{"formula": "LaY2Mg", "space_group": "P4mm", "property": "electric field gradients and quadrupole couplings", "method": {"name": "r²SCAN", "program": "dft", "known_error": "These runs use the DFT code's usual PAW data, as the ground state did."}, "notes": ["The gradients are for atoms at rest. Vzz is the tensor's principal value of largest size. A coupling is the size of eQVzz/h, for the isotope's tabulated quadrupole moment Q (Stone, IAEA, INDC(NDS)-0833, 2021). A site's number counts its element's sites in the structure's order.", "The gradients are those of the magnetic state, whose order, uneven filling of the orbitals or slight distortion can give a site a gradient or an asymmetry that the structure's symmetry forbids. Where it makes a site's atoms differ, the largest is given. An NQR line leaves out the hyperfine field of that order, which would split it.", "The remaining notes are on the crystal's structure and ground state.", "r²SCAN can give a metal moments that are too large, or that the real one lacks, and can choose the wrong order."], "caution": "Some of these results are doubtful; see the notes after them.", "values": {"sites": {"La": {"Vzz_1e21_V_per_m2": -6.14, "asymmetry": 0.16, "Vzz_axis": "along c", "isotope": "139La", "quadrupole_coupling_size_MHz": 30.6, "highest_NQR_line_MHz": 6.54}, "Y1": {"Vzz_1e21_V_per_m2": -1.04, "asymmetry": 0.71}, "Y2": {"Vzz_1e21_V_per_m2": 1.05, "asymmetry": 0.92}, "Mg": {"Vzz_1e21_V_per_m2": 0.12, "asymmetry": 0.36, "isotope": "25Mg", "quadrupole_coupling_size_MHz": 0.588, "highest_NQR_line_MHz": 0.172}}}, "structure": {"cell": {"a": 3.754, "c": 9.184}, "sites": [["La", "1a", 0, 0, 0], ["Y", "1a", 0, 0, 0.4568], ["Y", "1b", 0.5, 0.5, 0.7193], ["Mg", "1b", 0.5, 0.5, 0.243]], "relaxed_in": "r²SCAN", "starting_structure": "a calculated one from the Alexandria database"}, "ground_state": {"method": "r²SCAN", "program": "dft", "energy_above_hull_meV_per_atom": 33, "magnetic_order": "antiferromagnetic"}, "notes_on_the_results": {"notes": ["At Y1, Y2 and Mg, a coarser mesh of k-points may change the gradient by up to a quarter, or by 0.04 × 10²¹ V/m² where it is small.", "Where the asymmetry is near 1, Vzz's sign and axis say little."]}, "run_times": {"this_property": ["r²SCAN single point with electric field gradients (8 atoms, 1,536 k-points, spin-polarised): 6.0 min on 16 vCPUs (Intel Xeon).", "r²SCAN single point with electric field gradients on a coarser k-mesh as a check (8 atoms, 720 k-points, spin-polarised): 2.2 min on 16 vCPUs (Intel Xeon).", "Together these used 2.2 vCPU-hours."]}}